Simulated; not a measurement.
{"series": "on several surfaces: first AlMe₂(OiPr) monomer binds at X–H and loses Me as CH₄; and in this step N₂H₄ replaces the grafted group's Me with NHNH₂, releasing CH₄", "what_changes": "the surface", "about": "These values are gathered from the members' own records, and the series may have further members that aren't given here. A pair of members is compared in the methods that have both. The methods disagree on it if two put it in opposite orders, each by more than any stated margin, and it's otherwise too close to tell if one is within that margin. Signs are counted likewise. A percentage is null where the mean size is within the margin. Agreement between methods doesn't show that they're right.", "quantities": [{"quantity": "the barrier from the lowest earlier minimum on the surface to the saddle, in eV", "methods_and_checks": ["Plane-wave PAW DFT on slabs in VASP 6.6.1, with no zero-point terms. A learned potential proposed the structures, r²SCAN+rVV10 converged them, and any other method is a single point on those. This sort of step missed our check against measurements. Against 4 measured apparent activation energies, of silanes with silica's OH and of water with Al–CH₃, with zero-point terms added, r²SCAN+rVV10 was off by 0.27 eV on average (31% of their mean size), and too low in 2. On the same structures the error was 0.26 eV (30%) in HSE06-D3(BJ), 0.28 eV (33%) in rev-vdW-DF2, 0.48 eV (56%) in RPBE. Of 5 differences over 0.3 eV between those cases, r²SCAN+rVV10 had the right sign in 3, and was off by 0.45 eV (55%) on average. One reference was measured in supercritical CO₂, and one is our slope through two measured rates. No barrier of a metal precursor, or on a nitride, was checked. As a rough test of energies, one molecule's ligand exchanges in r²SCAN+rVV10 released this share of a whole cycle's measured heat, which includes the film's condensation: 72% for Al₂O₃. These checks, and any counts of repeated searches, are from calculations in our DFT code, another code. On our DFT code's structures for 81 cases, VASP's barriers and energies differed from that code's by a mean 0.016 eV in r²SCAN+rVV10 (1.4% of their mean size), by 0.009 eV or less in HSE06-D3(BJ) and RPBE (under 1%), and by 0.031 eV in rev-vdW-DF2 (3%). In the 38 quickest of 64 cases that were repeated whole, r²SCAN+rVV10's values differed by a median 0.013 eV (1%). But three of those searches ended with another path or site, and had values up to fourfold, or 1.5 eV, apart. RPBE has no dispersion term, so can put a state that dispersion binds, as it does a large adsorbed molecule, far too high. The methods' agreement is therefore also counted without it. A value “on a cluster” is a hybrid's on the slab, corrected to the named method on a cluster that is cut from it, and so isn't independent of that hybrid's."], "members": [{"member": "α-cristobalite SiO₂(101) with 4.9 single silanols per nm²", "r²SCAN+rVV10": 1.48, "CCSD(T) on a cluster": 1.71, "HSE06-D3(BJ)": 1.53, "rev-vdW-DF2": 1.44, "RPBE": 1.4, "ωB97M-V on a cluster": 1.66}, {"member": "β-Si₃N₄(0001) with 6.0 NH₂ and 6.0 NH per nm²", "note": "Its own record lists a doubt.", "r²SCAN+rVV10": 1.28, "HSE06-D3(BJ)": 1.3, "rev-vdW-DF2": 1.24, "RPBE": 1.56, "ωB97M-V on a cluster": 1.49}], "agreement": {"margin": 0.03, "all methods but CCSD(T) on a cluster and RPBE and ωB97M-V on a cluster": {"on_each_member's_sign": {"agree": 2, "disagree": 0}, "on_each_pair's_order": {"agree": 1, "disagree": 0}}, "all methods": {"on_each_member's_sign": {"agree": 2, "disagree": 0}, "on_each_pair's_order": {"agree": 0, "disagree": 1}}, "HSE06-D3(BJ) against r²SCAN+rVV10": {"on_each_member's_sign": {"agree": 2, "disagree": 0}, "on_each_pair's_order": {"agree": 1, "disagree": 0}, "mean_difference": 0.035, "mean_absolute_difference_as_percent_of_the_mean_size": 2.5, "mean_absolute_difference_in_changes_between_members_as_percent_of_their_mean_size": 15.0}, "rev-vdW-DF2 against r²SCAN+rVV10": {"on_each_member's_sign": {"agree": 2, "disagree": 0}, "on_each_pair's_order": {"agree": 1, "disagree": 0}, "mean_difference": -0.04, "mean_absolute_difference_as_percent_of_the_mean_size": 2.9, "mean_absolute_difference_in_changes_between_members_as_percent_of_their_mean_size": 0.0}, "RPBE against r²SCAN+rVV10": {"on_each_member's_sign": {"agree": 2, "disagree": 0}, "on_each_pair's_order": {"agree": 0, "disagree": 1}, "mean_difference": 0.1, "mean_absolute_difference_as_percent_of_the_mean_size": 13.0, "mean_absolute_difference_in_changes_between_members_as_percent_of_their_mean_size": 180.0}, "ωB97M-V on a cluster against r²SCAN+rVV10": {"on_each_member's_sign": {"agree": 2, "disagree": 0}, "on_each_pair's_order": {"agree": 1, "disagree": 0}, "mean_difference": 0.195, "mean_absolute_difference_as_percent_of_the_mean_size": 14.1, "mean_absolute_difference_in_changes_between_members_as_percent_of_their_mean_size": 15.0}}}, {"quantity": "the largest rise on the whole way from the reactants to the products, any desorption included, in eV", "methods_and_checks": ["Plane-wave PAW DFT on slabs in VASP 6.6.1, with no zero-point terms. A learned potential proposed the structures, r²SCAN+rVV10 converged them, and any other method is a single point on those. This sort of step missed our check against measurements. Against 4 measured apparent activation energies, of silanes with silica's OH and of water with Al–CH₃, with zero-point terms added, r²SCAN+rVV10 was off by 0.27 eV on average (31% of their mean size), and too low in 2. On the same structures the error was 0.26 eV (30%) in HSE06-D3(BJ), 0.28 eV (33%) in rev-vdW-DF2, 0.48 eV (56%) in RPBE. Of 5 differences over 0.3 eV between those cases, r²SCAN+rVV10 had the right sign in 3, and was off by 0.45 eV (55%) on average. One reference was measured in supercritical CO₂, and one is our slope through two measured rates. No barrier of a metal precursor, or on a nitride, was checked. As a rough test of energies, one molecule's ligand exchanges in r²SCAN+rVV10 released this share of a whole cycle's measured heat, which includes the film's condensation: 72% for Al₂O₃. These checks, and any counts of repeated searches, are from calculations in our DFT code, another code. On our DFT code's structures for 81 cases, VASP's barriers and energies differed from that code's by a mean 0.016 eV in r²SCAN+rVV10 (1.4% of their mean size), by 0.009 eV or less in HSE06-D3(BJ) and RPBE (under 1%), and by 0.031 eV in rev-vdW-DF2 (3%). In the 38 quickest of 64 cases that were repeated whole, r²SCAN+rVV10's values differed by a median 0.013 eV (1%). But three of those searches ended with another path or site, and had values up to fourfold, or 1.5 eV, apart. RPBE has no dispersion term, so can put a state that dispersion binds, as it does a large adsorbed molecule, far too high. The methods' agreement is therefore also counted without it. A value “on a cluster” is a hybrid's on the slab, corrected to the named method on a cluster that is cut from it, and so isn't independent of that hybrid's."], "members": [{"member": "α-cristobalite SiO₂(101) with 4.9 single silanols per nm²", "r²SCAN+rVV10": 1.48, "CCSD(T) on a cluster": 1.71, "HSE06-D3(BJ)": 1.53, "rev-vdW-DF2": 1.44, "RPBE": 1.4, "ωB97M-V on a cluster": 1.66}, {"member": "β-Si₃N₄(0001) with 6.0 NH₂ and 6.0 NH per nm²", "note": "Its own record lists a doubt.", "r²SCAN+rVV10": 1.28, "HSE06-D3(BJ)": 1.3, "rev-vdW-DF2": 1.24, "RPBE": 1.56, "ωB97M-V on a cluster": 1.49}], "agreement": {"margin": 0.03, "all methods but CCSD(T) on a cluster and RPBE and ωB97M-V on a cluster": {"on_each_member's_sign": {"agree": 2, "disagree": 0}, "on_each_pair's_order": {"agree": 1, "disagree": 0}}, "all methods": {"on_each_member's_sign": {"agree": 2, "disagree": 0}, "on_each_pair's_order": {"agree": 0, "disagree": 1}}, "HSE06-D3(BJ) against r²SCAN+rVV10": {"on_each_member's_sign": {"agree": 2, "disagree": 0}, "on_each_pair's_order": {"agree": 1, "disagree": 0}, "mean_difference": 0.035, "mean_absolute_difference_as_percent_of_the_mean_size": 2.5, "mean_absolute_difference_in_changes_between_members_as_percent_of_their_mean_size": 15.0}, "rev-vdW-DF2 against r²SCAN+rVV10": {"on_each_member's_sign": {"agree": 2, "disagree": 0}, "on_each_pair's_order": {"agree": 1, "disagree": 0}, "mean_difference": -0.04, "mean_absolute_difference_as_percent_of_the_mean_size": 2.9, "mean_absolute_difference_in_changes_between_members_as_percent_of_their_mean_size": 0.0}, "RPBE against r²SCAN+rVV10": {"on_each_member's_sign": {"agree": 2, "disagree": 0}, "on_each_pair's_order": {"agree": 0, "disagree": 1}, "mean_difference": 0.1, "mean_absolute_difference_as_percent_of_the_mean_size": 13.0, "mean_absolute_difference_in_changes_between_members_as_percent_of_their_mean_size": 180.0}, "ωB97M-V on a cluster against r²SCAN+rVV10": {"on_each_member's_sign": {"agree": 2, "disagree": 0}, "on_each_pair's_order": {"agree": 1, "disagree": 0}, "mean_difference": 0.195, "mean_absolute_difference_as_percent_of_the_mean_size": 14.1, "mean_absolute_difference_in_changes_between_members_as_percent_of_their_mean_size": 15.0}}}, {"quantity": "the saddle's energy from the gas, in eV", "methods_and_checks": ["Plane-wave PAW DFT on slabs in VASP 6.6.1, with no zero-point terms. A learned potential proposed the structures, r²SCAN+rVV10 converged them, and any other method is a single point on those. This sort of step missed our check against measurements. Against 4 measured apparent activation energies, of silanes with silica's OH and of water with Al–CH₃, with zero-point terms added, r²SCAN+rVV10 was off by 0.27 eV on average (31% of their mean size), and too low in 2. On the same structures the error was 0.26 eV (30%) in HSE06-D3(BJ), 0.28 eV (33%) in rev-vdW-DF2, 0.48 eV (56%) in RPBE. Of 5 differences over 0.3 eV between those cases, r²SCAN+rVV10 had the right sign in 3, and was off by 0.45 eV (55%) on average. One reference was measured in supercritical CO₂, and one is our slope through two measured rates. No barrier of a metal precursor, or on a nitride, was checked. As a rough test of energies, one molecule's ligand exchanges in r²SCAN+rVV10 released this share of a whole cycle's measured heat, which includes the film's condensation: 72% for Al₂O₃. These checks, and any counts of repeated searches, are from calculations in our DFT code, another code. On our DFT code's structures for 81 cases, VASP's barriers and energies differed from that code's by a mean 0.016 eV in r²SCAN+rVV10 (1.4% of their mean size), by 0.009 eV or less in HSE06-D3(BJ) and RPBE (under 1%), and by 0.031 eV in rev-vdW-DF2 (3%). In the 38 quickest of 64 cases that were repeated whole, r²SCAN+rVV10's values differed by a median 0.013 eV (1%). But three of those searches ended with another path or site, and had values up to fourfold, or 1.5 eV, apart. RPBE has no dispersion term, so can put a state that dispersion binds, as it does a large adsorbed molecule, far too high. The methods' agreement is therefore also counted without it. A value “on a cluster” is a hybrid's on the slab, corrected to the named method on a cluster that is cut from it, and so isn't independent of that hybrid's."], "members": [{"member": "α-cristobalite SiO₂(101) with 4.9 single silanols per nm²", "r²SCAN+rVV10": 0.47, "CCSD(T) on a cluster": 0.77, "HSE06-D3(BJ)": 0.57, "rev-vdW-DF2": 0.52, "RPBE": 0.94, "ωB97M-V on a cluster": 0.73}, {"member": "β-Si₃N₄(0001) with 6.0 NH₂ and 6.0 NH per nm²", "note": "Its own record lists a doubt.", "r²SCAN+rVV10": 0.72, "HSE06-D3(BJ)": 0.76, "rev-vdW-DF2": 0.75, "RPBE": 0.82, "ωB97M-V on a cluster": 0.98}], "agreement": {"margin": 0.03, "all methods but CCSD(T) on a cluster and RPBE and ωB97M-V on a cluster": {"on_each_member's_sign": {"agree": 2, "disagree": 0}, "on_each_pair's_order": {"agree": 1, "disagree": 0}}, "all methods": {"on_each_member's_sign": {"agree": 2, "disagree": 0}, "on_each_pair's_order": {"agree": 0, "disagree": 1}}, "HSE06-D3(BJ) against r²SCAN+rVV10": {"on_each_member's_sign": {"agree": 2, "disagree": 0}, "on_each_pair's_order": {"agree": 1, "disagree": 0}, "mean_difference": 0.07, "mean_absolute_difference_as_percent_of_the_mean_size": 11.8, "mean_absolute_difference_in_changes_between_members_as_percent_of_their_mean_size": 24.0}, "rev-vdW-DF2 against r²SCAN+rVV10": {"on_each_member's_sign": {"agree": 2, "disagree": 0}, "on_each_pair's_order": {"agree": 1, "disagree": 0}, "mean_difference": 0.04, "mean_absolute_difference_as_percent_of_the_mean_size": 6.7, "mean_absolute_difference_in_changes_between_members_as_percent_of_their_mean_size": 8.0}, "RPBE against r²SCAN+rVV10": {"on_each_member's_sign": {"agree": 2, "disagree": 0}, "on_each_pair's_order": {"agree": 0, "disagree": 1}, "mean_difference": 0.285, "mean_absolute_difference_as_percent_of_the_mean_size": 47.9, "mean_absolute_difference_in_changes_between_members_as_percent_of_their_mean_size": 148.0}, "ωB97M-V on a cluster against r²SCAN+rVV10": {"on_each_member's_sign": {"agree": 2, "disagree": 0}, "on_each_pair's_order": {"agree": 1, "disagree": 0}, "mean_difference": 0.26, "mean_absolute_difference_as_percent_of_the_mean_size": 43.7, "mean_absolute_difference_in_changes_between_members_as_percent_of_their_mean_size": 0.0}}}, {"quantity": "the adsorption energy, in eV", "methods_and_checks": ["Plane-wave PAW DFT on slabs in VASP 6.6.1, with no zero-point terms. A learned potential proposed the structures, r²SCAN+rVV10 converged them, and any other method is a single point on those. This sort of step missed our check against measurements. Against 4 measured apparent activation energies, of silanes with silica's OH and of water with Al–CH₃, with zero-point terms added, r²SCAN+rVV10 was off by 0.27 eV on average (31% of their mean size), and too low in 2. On the same structures the error was 0.26 eV (30%) in HSE06-D3(BJ), 0.28 eV (33%) in rev-vdW-DF2, 0.48 eV (56%) in RPBE. Of 5 differences over 0.3 eV between those cases, r²SCAN+rVV10 had the right sign in 3, and was off by 0.45 eV (55%) on average. One reference was measured in supercritical CO₂, and one is our slope through two measured rates. No barrier of a metal precursor, or on a nitride, was checked. As a rough test of energies, one molecule's ligand exchanges in r²SCAN+rVV10 released this share of a whole cycle's measured heat, which includes the film's condensation: 72% for Al₂O₃. These checks, and any counts of repeated searches, are from calculations in our DFT code, another code. On our DFT code's structures for 81 cases, VASP's barriers and energies differed from that code's by a mean 0.016 eV in r²SCAN+rVV10 (1.4% of their mean size), by 0.009 eV or less in HSE06-D3(BJ) and RPBE (under 1%), and by 0.031 eV in rev-vdW-DF2 (3%). In the 38 quickest of 64 cases that were repeated whole, r²SCAN+rVV10's values differed by a median 0.013 eV (1%). But three of those searches ended with another path or site, and had values up to fourfold, or 1.5 eV, apart. RPBE has no dispersion term, so can put a state that dispersion binds, as it does a large adsorbed molecule, far too high. The methods' agreement is therefore also counted without it. A value “on a cluster” is a hybrid's on the slab, corrected to the named method on a cluster that is cut from it, and so isn't independent of that hybrid's."], "members": [{"member": "α-cristobalite SiO₂(101) with 4.9 single silanols per nm²", "note": "In its adsorbed state a bond of the surface's own has already changed.", "r²SCAN+rVV10": -1.01, "CCSD(T) on a cluster": -0.94, "HSE06-D3(BJ)": -0.97, "rev-vdW-DF2": -0.93, "RPBE": -0.46, "ωB97M-V on a cluster": -0.93}, {"member": "β-Si₃N₄(0001) with 6.0 NH₂ and 6.0 NH per nm²", "note": "Its own record lists a doubt.", "r²SCAN+rVV10": -0.56, "HSE06-D3(BJ)": -0.51, "rev-vdW-DF2": -0.5, "RPBE": -0.01, "ωB97M-V on a cluster": -0.51}], "agreement": {"margin": 0.03, "all methods but CCSD(T) on a cluster and RPBE and ωB97M-V on a cluster": {"on_each_member's_sign": {"agree": 2, "disagree": 0}, "on_each_pair's_order": {"agree": 1, "disagree": 0}}, "all methods": {"on_each_member's_sign": {"agree": 1, "disagree": 0, "too_close_to_tell": 1}, "on_each_pair's_order": {"agree": 1, "disagree": 0}}, "HSE06-D3(BJ) against r²SCAN+rVV10": {"on_each_member's_sign": {"agree": 2, "disagree": 0}, "on_each_pair's_order": {"agree": 1, "disagree": 0}, "mean_difference": 0.045, "mean_absolute_difference_as_percent_of_the_mean_size": 5.7, "mean_absolute_difference_in_changes_between_members_as_percent_of_their_mean_size": 2.2}, "rev-vdW-DF2 against r²SCAN+rVV10": {"on_each_member's_sign": {"agree": 2, "disagree": 0}, "on_each_pair's_order": {"agree": 1, "disagree": 0}, "mean_difference": 0.07, "mean_absolute_difference_as_percent_of_the_mean_size": 8.9, "mean_absolute_difference_in_changes_between_members_as_percent_of_their_mean_size": 4.4}, "RPBE against r²SCAN+rVV10": {"on_each_member's_sign": {"agree": 1, "disagree": 0, "too_close_to_tell": 1}, "on_each_pair's_order": {"agree": 1, "disagree": 0}, "mean_difference": 0.55, "mean_absolute_difference_as_percent_of_the_mean_size": 70.1, "mean_absolute_difference_in_changes_between_members_as_percent_of_their_mean_size": 0.0}, "ωB97M-V on a cluster against r²SCAN+rVV10": {"on_each_member's_sign": {"agree": 2, "disagree": 0}, "on_each_pair's_order": {"agree": 1, "disagree": 0}, "mean_difference": 0.065, "mean_absolute_difference_as_percent_of_the_mean_size": 8.3, "mean_absolute_difference_in_changes_between_members_as_percent_of_their_mean_size": 6.7}}}, {"quantity": "the reaction energy, in eV", "methods_and_checks": ["Plane-wave PAW DFT on slabs in VASP 6.6.1, with no zero-point terms. A learned potential proposed the structures, r²SCAN+rVV10 converged them, and any other method is a single point on those. This sort of step missed our check against measurements. Against 4 measured apparent activation energies, of silanes with silica's OH and of water with Al–CH₃, with zero-point terms added, r²SCAN+rVV10 was off by 0.27 eV on average (31% of their mean size), and too low in 2. On the same structures the error was 0.26 eV (30%) in HSE06-D3(BJ), 0.28 eV (33%) in rev-vdW-DF2, 0.48 eV (56%) in RPBE. Of 5 differences over 0.3 eV between those cases, r²SCAN+rVV10 had the right sign in 3, and was off by 0.45 eV (55%) on average. One reference was measured in supercritical CO₂, and one is our slope through two measured rates. No barrier of a metal precursor, or on a nitride, was checked. As a rough test of energies, one molecule's ligand exchanges in r²SCAN+rVV10 released this share of a whole cycle's measured heat, which includes the film's condensation: 72% for Al₂O₃. These checks, and any counts of repeated searches, are from calculations in our DFT code, another code. On our DFT code's structures for 81 cases, VASP's barriers and energies differed from that code's by a mean 0.016 eV in r²SCAN+rVV10 (1.4% of their mean size), by 0.009 eV or less in HSE06-D3(BJ) and RPBE (under 1%), and by 0.031 eV in rev-vdW-DF2 (3%). In the 38 quickest of 64 cases that were repeated whole, r²SCAN+rVV10's values differed by a median 0.013 eV (1%). But three of those searches ended with another path or site, and had values up to fourfold, or 1.5 eV, apart. RPBE has no dispersion term, so can put a state that dispersion binds, as it does a large adsorbed molecule, far too high. The methods' agreement is therefore also counted without it. A value “on a cluster” is a hybrid's on the slab, corrected to the named method on a cluster that is cut from it, and so isn't independent of that hybrid's."], "members": [{"member": "α-cristobalite SiO₂(101) with 4.9 single silanols per nm²", "r²SCAN+rVV10": -1.2, "HSE06-D3(BJ)": -1.08, "rev-vdW-DF2": -1.12, "RPBE": -0.84}, {"member": "β-Si₃N₄(0001) with 6.0 NH₂ and 6.0 NH per nm²", "note": "Its own record lists a doubt.", "r²SCAN+rVV10": -1.07, "HSE06-D3(BJ)": -1.01, "rev-vdW-DF2": -1.06, "RPBE": -0.88, "ωB97M-V on a cluster": -1.0}], "agreement": {"margin": 0.03, "all methods but RPBE and ωB97M-V on a cluster": {"on_each_member's_sign": {"agree": 2, "disagree": 0}, "on_each_pair's_order": {"agree": 1, "disagree": 0}}, "all methods": {"on_each_member's_sign": {"agree": 2, "disagree": 0}, "on_each_pair's_order": {"agree": 0, "disagree": 1}}, "HSE06-D3(BJ) against r²SCAN+rVV10": {"on_each_member's_sign": {"agree": 2, "disagree": 0}, "on_each_pair's_order": {"agree": 1, "disagree": 0}, "mean_difference": 0.09, "mean_absolute_difference_as_percent_of_the_mean_size": 7.9, "mean_absolute_difference_in_changes_between_members_as_percent_of_their_mean_size": 46.2}, "rev-vdW-DF2 against r²SCAN+rVV10": {"on_each_member's_sign": {"agree": 2, "disagree": 0}, "on_each_pair's_order": {"agree": 1, "disagree": 0}, "mean_difference": 0.045, "mean_absolute_difference_as_percent_of_the_mean_size": 4.0, "mean_absolute_difference_in_changes_between_members_as_percent_of_their_mean_size": 53.8}, "RPBE against r²SCAN+rVV10": {"on_each_member's_sign": {"agree": 2, "disagree": 0}, "on_each_pair's_order": {"agree": 0, "disagree": 1}, "mean_difference": 0.275, "mean_absolute_difference_as_percent_of_the_mean_size": 24.2, "mean_absolute_difference_in_changes_between_members_as_percent_of_their_mean_size": 130.8}}}]}